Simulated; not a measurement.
{"formula": "Li2CuPtO4", "space_group": "P2/m", "property": "magnetic ground state among collinear orders", "method": {"name": "r²SCAN+U (U = 3 eV on Cu)", "program": "dft", "known_error": "It can choose the wrong order, or give one to a crystal that really has none, and on three antiferromagnets of divalent Cu in our tests, r²SCAN with a U made the strongest coupling 1.3 to 1.9 times the measured one. Its competing phases and elements may have used any of our builds. Put on one zero, their energies agreed within 0.13 meV per atom in nine of ten, but about one magnetic run in fifty ended in another state."}, "notes": ["The moments are spins alone, and a site's is that within a sphere whose radius is about 0.4 of its atom's shortest bond.", "A label such as O2 counts that element's sites, in the structure's order.", "The values with spin–orbit coupling rest on a further run, with no atom moved and the spins started along c. All the others leave it out.", "In our tests on ten oxides and oxychlorides of divalent Cu, the gap in r²SCAN with a U missed measured ones by 0.4 eV on average, and was from 1.0 too narrow to 0.4 too wide.", "Where Cu is beyond divalent, the gap and the moments can be false: r²SCAN with a U gave both to LaCuO₃, whose films are paramagnetic metals (Wang et al., arXiv:2504.07369, 2025)."], "caution": "Some of these results are doubtful; see the notes after them.", "values": {"magnetic_order": "antiferromagnetic", "kind_of_order_is_decided_in_this_method": true, "net_moment_μB_per_formula_unit": 0.0, "site_moments_μB": {"Cu": [0.66, -0.66], "O2": [0.17, -0.17]}, "with_spin_orbit": {"sizes_of_spin_moments_μB": {"Cu": 0.66, "O": {"from": 0.0, "to": 0.16}}}, "without_it_on_the_same_k_points": {"sizes_of_spin_moments_μB": {"Cu": 0.66, "O": {"from": 0.0, "to": 0.17}}}, "list_of_orders": [{"order": "the ground state's order (spins opposed in none of the Cu–Cu pairs at 2.93 Å, none at 5.28 Å and all at 5.54 Å)", "energy_meV_per_magnetic_atom": -2.5}, {"order": "spins opposed in none of the Cu–Cu pairs at 2.93 Å, half at 5.28 Å and half at 5.54 Å", "energy_meV_per_magnetic_atom": -2.0}, {"order": "spins opposed in none of the Cu–Cu pairs at 2.93 Å, all at 5.28 Å and none at 5.54 Å", "energy_meV_per_magnetic_atom": -1.5}, {"order": "spins opposed in none of the Cu–Cu pairs at 2.93 Å, all at 5.28 Å and all at 5.54 Å", "energy_meV_per_magnetic_atom": -1.0}, {"order": "parallel spins", "energy_meV_per_magnetic_atom": 0}, {"order": "spins opposed in all of the Cu–Cu pairs at 2.93 Å, all at 5.28 Å and none at 5.54 Å", "energy_meV_per_magnetic_atom": 10.1}]}, "structure": {"cell": {"a": 5.278, "b": 2.934, "c": 5.697, "beta": 119.56}, "sites": [["Li", "1a", 0, 0, 0], ["Li", "1h", 0.5, 0.5, 0.5], ["Cu", "1c", 0, 0, 0.5], ["Pt", "1e", 0.5, 0.5, 0], ["O", "2m", 0.4544, 0, 0.2216], ["O", "2n", 0.0601, 0.5, 0.7571]], "relaxed_in": "r²SCAN+U (U = 3 eV on Cu)", "starting_structure": "a calculated one from the Alexandria database"}, "ground_state": {"method": "r²SCAN+U", "program": "dft", "energy_above_hull_meV_per_atom": 31}, "notes_on_the_results": {"notes": ["By their coarse meshes of k-points, the list's energies can be several meV off.", "Spins are parallel out to 5.28 Å, and opposed in all of the Cu–Cu pairs at 5.54 Å and in all at 5.70 Å. The spins form alternating (001) layers, 5.0 Å apart.", "This is the lowest state found from 11 collinear starts. The list's distances and energies, per Cu, are from rougher runs with fewer k-points, on the structure relaxed from parallel spins. With the full k-points, and relaxed only where that promised a gain, this state lies 2.5 meV per Cu below parallel spins. Relaxing this order promised next to no gain, so its structure is the one to which the parallel start relaxed. The list leaves out further states, from 0.0 up.", "The electrons with a U may settle in several states, and this is the lowest that a search found in this cell."]}}